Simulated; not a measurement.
{"formula": "Hf3GeO8", "space_group": "I-42m", "property": "point defect", "of": {"defect": "Ge on Hf's site", "site": ["Hf", "4d", 0, 0.5, 0.25]}, "method": {"name": "r²SCAN supercell at one k-point, searched from several starting structures in PBEsol, relaxed in VASP, given its energies by single points in our DFT code, corrected for its size, and set against HSE06's band edges", "program": "VASP 6.6.1 for the supercells' structures, with our DFT code for their energies, our DFT code for the band edges and the permittivity, and pydefect 0.10.1 for the correction", "known_error": "This sort of defect wasn't checked systematically, but donors' levels deeper than 0.1 eV were 0.4 eV from measured ones on average, and anion vacancies' 0.6 eV; formation energies were 0.5 eV off for Schottky and Frenkel pairs, nearly all in halides, and a like calculation of neutral oxygen vacancies was 0.8 eV off. All those tests but the oxygen vacancies' had VASP's energies for the supercells, and not our DFT code's. The cells weren't relaxed again in our DFT code, which would usually change the energies only slightly."}, "notes": ["The remaining notes are on the crystal's structure and ground state.", "The gap in r²SCAN is typically 20 to 30% too narrow, by our tests."], "caution": "Some of these results are doubtful; see the notes after them.", "structure": {"cell": {"a": 4.984, "c": 10.442}, "sites": [["Hf", "2a", 0, 0, 0], ["Hf", "4d", 0, 0.5, 0.25], ["Ge", "2b", 0, 0, 0.5], ["O", "8i", 0.1966, 0.1966, 0.1599], ["O", "8i", 0.2148, 0.2148, 0.4113]], "relaxed_in": "r²SCAN", "starting_structure": "a calculated one from the Materials Project"}, "values": {"host_band_gap_eV": 6.38, "stable_charges": [0, -2], "further_charges_may_be_stable": true, "transition_levels": [{"charges": "0/-2", "above_valence_band_eV": 4.61, "below_conduction_band_eV": 1.77}], "formation_energy_with_fermi_level_at_valence_band_top_eV": {"0": 0.31, "-1": 5.52, "-2": 9.54}, "formation_energy_with_fermi_level_in_mid_gap_eV": 0.31, "growth_for_these_energies": {"favours_the_defect": "most", "chemical_potentials_from_elements_at_0_K_eV": {"Ge": 0.0, "Hf": -5.84}, "in_equilibrium_with": ["the phases into which the crystal would decompose, in its place", "solid HfGeO₄ from the Materials Project"]}}, "ground_state": {"method": "r²SCAN", "program": "our DFT code", "energy_above_hull_meV_per_atom": 12, "magnetic_order": "none"}, "notes_on_the_results": {"notes": ["Charges from +2 to −2 were calculated, in a supercell of 60 atoms whose images lie 9.5 Å apart. There, at one mean-value k-point, away from Γ, VASP relaxed 17 defect structures with PBEsol, and then, with r²SCAN, the best at each charge that the defect held. A relaxation stops, often at its first step in the second functional, once it is predicted to gain under 4 meV more in the first or 8 meV in the second, and that gain is counted. One that runs out of steps may have up to 50 meV left. The size correction (after Kumagai and Oba) uses a static permittivity of 15 to 26 by axis. Of two sites it is on the one that is lowest at a charge of 0, by 2.06 eV in PBEsol. Its other charges were started only there, and on another site its levels may differ.", "Aligned by the mean electrostatic potential, HSE06's valence-band top lies 0.73 eV below r²SCAN's, and its conduction-band bottom 0.47 eV above r²SCAN's, whose gap is 5.18 eV with the supercell's settings. These values leave out spin–orbit coupling, which narrows the ground state's gap by 0.04 eV. Unless it is said below, a deep level stays put while those edges move, so its depth changes by that edge's shift.", "The formation energies and levels are from single points in our DFT code with r²SCAN, at the same k-point, on the structures that VASP relaxed: the perfect cell's and the defect's at charges of +2, 0, −1 and −2, and also as the trapped hole distorts it. The elements' energies are our DFT code's too, as the chemical potentials are. The structures, the spins, the orbitals that decide which states count and the relaxation that follows a capture are VASP's. So are r²SCAN's own gap and band edges above, and the energy by which the perfect crystal traps a carrier, which therefore compares only roughly with the energies here.", "The charges' crossing (+2/0) lies 0.43 eV above the valence-band top. The level (0/−2) takes more than one electron at once (negative U), and there the charge −1 lies 0.59 eV higher.", "At a charge of 0, it has 4 O at 1.80 Å, where Hf had 8 O at 2.03 to 2.45 Å (of which 4 O are now 2.71 Å away). At a charge of +2, it has 5 O at 1.78 to 2.05 Å, where Hf had 8 O at 2.03 to 2.45 Å (of which 3 O are now 2.78 to 2.91 Å away), and lies 0.5 Å off the site, and one O atom has moved 1.4 Å off its site. At a charge of −2, it has 8 O at 2.18 to 2.57 Å, where Hf had 8 O at 2.03 to 2.45 Å. At a charge of +1 the defect has the localised hole. 66% of its orbital is on one O, with 11% on another O nearby. The first O's bond to Ge, of 1.79 Å, lengthens by 0.08 Å, and its 2 bonds to Hf, of 2.15 to 2.26 Å, lengthen by 0.18 Å.", "These energies put the crystal 12 meV per atom above its competing phases of other formulas, which is within the functional's error, so it is taken as level with them, which narrows the chemical potentials' range or fixes them.", "The following capture's numbers are only for information, and aren't settled, since the energy of one of its two charges isn't. At a charge of +1 the defect can capture an electron from the conduction-band bottom, which frees 5.94 eV. The atoms then move, by 3.1 amu^½ Å in mass-weighted distance, and give 1.27 eV to phonons, so the emission peaks at 4.67 eV. Of that relaxation, 0.37 eV is the correction for the cell's size, mostly for the ions' polarisation beyond it. The motion and its forces are only those within the cell. By the forces that set off that motion, the phonons' mean energy is 47 meV, and so the Huang–Rhys factor is 27. That makes the band 0.58 eV wide at half its height in the cold, and 0.68 eV at 300 K. The two states' parabolas cross 4.3 eV up, which is the classical barrier to capture without light. Any error in HSE06's gap passes into these energies.", "A hole traps itself beside it by 0.46 eV, and in the perfect crystal by 0.49 eV, both by VASP, so the defect hardly binds it, and the energy and levels at a charge of +1 aren't counted. Whether a charge more positive than 0 is stable isn't known, since that turns on an energy that this method can't give.", "These numbers aren't settled, and are only for information. With the Fermi level at the valence-band top, the formation energy came out at −0.54 eV at a charge of +2 and −0.13 eV at +1. A localised carrier's energy is from an orbital of the distorted cell without it, and moves with its band edge from r²SCAN to HSE06. Counted from the valence-band top, the runs put the level (+2/+1) at 0.41 eV and the level (+1/0) at 0.45 eV.", "O₂ is taken as no richer than at 1000 K and 1 bar, and all else is at 0 K. With the Fermi level less than 1.61 eV below the conduction-band bottom its energy is below zero, so it would form until it had pushed the Fermi level back.", "An electron that might trap itself beside it wasn't sought. This Ge has no valence electron left to give once the defect's charge is 0, so at +2 the further holes are on the host's atoms, some of which may have formed a new bond. Only the nearest neighbours are listed, so longer bonds may be left out. HSE06 often makes so wide a gap too narrow, by a few tenths of an eV or, in the widest, by over 2 eV, so levels may lie further from one edge or both than is given, and one just inside the true gap may be missed. The edges' error also passes into the formation energies of charged states, and of those with a shallow or localised carrier."]}, "run_times": {"this_property": ["Our DFT code, HSE06 single point with band energies (12 atoms, 75 k-points, bands at 6 k-points): 70 s on 16 vCPUs (AMD EPYC).", "Our DFT code, r²SCAN single point with band energies, 2 runs (12 atoms, 147 k-points): 12 s (bands at 4 k-points) and 15 s (bands at 15 k-points) on 4 vCPUs (Intel Xeon).", "Our DFT code, r²SCAN DFPT Γ-point phonons, permittivity and Born charges with their ground state (12 atoms, 75 k-points, further k-points of its own for the field's response): 65 s on 4 vCPUs (Intel Xeon 6975P-C).", "pydefect, finite-size charge corrections, 22 runs: 2 to 4 s each on 4 vCPUs, summing to 68 s.", "Our DFT code, r²SCAN single point, 6 runs (60 atoms, 1 k-point): from 32 s to 82 s (spin-polarised, charged cell) on 4 vCPUs (Intel Xeon), summing to 4.9 min.", "Its runs, timed or not, include those on the perfect crystal, and any on an element, but not those behind its hull of competing phases."]}}